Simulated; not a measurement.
{"formula": "Ti2AlC", "space_group": "P6_3/mmc", "property": "dilute substitutional solute", "of": {"solute": "Au"}, "method": {"name": "r²SCAN supercell, relaxed in a fixed cell and corrected for its strain", "program": "dft", "known_error": "In pure non-magnetic metals, plain r²SCAN missed 22 measured heats of solution by 0.13 eV on average and up to 0.5, 32 changes of volume by 0.6 Å³ and up to 3.8, with transition metals' the worst, and 18 bindings with a vacancy by 0.07 eV and up to 0.2, and all three heats at saturation were 0.3 to 0.7 eV too high; no compound was checked."}, "notes": ["One atom of Au took the place of one of Al or Ti or C in a supercell of 96 atoms that repeats every 10.6 Å, and the atoms were relaxed in the fixed cell. Each of three unlike sites was calculated."], "values": {"replaces": "Al", "heat_of_solution_from_its_element_eV": -0.49, "chemical_potential_of_the_replaced_atom_for_that_heat_from_its_element_eV": -0.83, "heat_of_solution_at_saturation_eV": 0.36, "change_of_volume_Å3_per_solute_atom": -0.8, "strongest_binding_with_a_neighbouring_vacancy_that_is_not_rare_at_that_chemical_potential_eV": 0.08, "that_vacancy_is_of": "C"}, "structure": {"cell": {"a": 3.055, "c": 13.717}, "sites": [["Ti", "4f", "1/3", "2/3", 0.5834], ["Al", "2c", "1/3", "2/3", 0.25], ["C", "2a", 0, 0, 0]], "relaxed_in": "r²SCAN", "starting_structure": "a calculated one from the Materials Project"}, "ground_state": {"method": "r²SCAN", "program": "dft", "energy_above_hull_meV_per_atom": 0, "magnetic_order": "none"}, "notes_on_the_results": {"notes": ["Its heat of solution on Al is −0.49 eV, counted from fcc Au (space group Fm-3m), so dissolving it gives off heat. That is for the growth of the host that favours the solute most, with a chemical potential, counted from the element at 0 K, of −0.83 eV for Al, in equilibrium with solid Ti₃C₂ from Alexandria and solid Ti₃AlC from the Materials Project. The heat would be 2.55 eV on Ti and 4.08 eV on C, in the growth that favours each. So those differences needn't be site preferences. The Au prefers the site of Al to that of Ti by 3.54 eV where the host is grown poorest in Al, the site of Al to that of Ti by 2.59 eV where it is poorest in Ti, and the site of Al to that of Ti by 3.44 eV where it is poorest in C. At saturation the heat on Al is 0.36 eV, with chemical potentials, counted from the elements at 0 K, of −0.63 eV for Au and −0.61 eV for Al, in equilibrium with solid TiAuAl from the Materials Project, solid Ti₃AlC₂ from the Materials Project and solid Ti₃AuC from Alexandria. That heat depends on how stable solid Ti₃AuC really is, for which only a predicted structure was used. The higher the heat at saturation, the less dissolves.", "With the Au on Al, relaxing moves the nearest atoms: 6 Ti by under 0.01 Å; 6 Al by 0.03 Å inwards. The Au stays on the site, and as nearest neighbours has 6 Ti at 2.89 Å and 6 Al at 3.03 Å. By the cell's stress and the host's bulk modulus, each atom of Au would shrink the crystal by 0.8 Å³, or 5% of a mean atom's volume. This state has no moments, and no run started with one on the solute.", "On Ti the Au would change the volume by −1.1 Å³, and has 3 C at 2.45 Å and 3 Al at 2.65 Å. On C it would change the volume by +17.8 Å³, ends 1.41 Å off the site, and has 3 Ti at 2.32 Å and 3 Al at 2.74 Å.", "Its binding energy with a vacancy of C at 3.86 Å is 0.08 eV, so they attract. There the Au, which is on Al, moves 0.05 Å towards the empty site. With other neighbours it is 0.24 eV for Ti at 2.89 Å and 0.21 eV for Al at 3.06 Å. Each is counted from the solute and the vacancy in cells of their own, with every cell corrected for its strain. A lone vacancy takes 1.30 eV on C, 2.21 eV on Al and 5.34 eV on Ti, in the growth for which the heat of solution is given. The vacancies' order may differ at other chemical potentials. No other form of a vacancy was sought, such as one in which another element's atom has moved in or two neighbours have bonded, and that can be much cheaper. A kind that takes over 0.3 eV more than the cheapest is rare, and its binding doesn't count.", "No site between the atoms was calculated. Each cell without a vacancy was relaxed again after the Au had been pushed 0.3 Å off its place, so that no symmetry could hold it. That lowered the cell's energy by 0.98 eV for the lone Au on C, and the results above are for that form. The cells with a vacancy kept their starting symmetry. A lower form may still have been missed. Zero-point motion and the entropy of vibrations are left out."]}, "run_times": {"this_property": ["Choice of a supercell: 2 s on 16 vCPUs (Intel Xeon).", "r²SCAN single point, 4 runs: from 13 s (8 atoms, 2,160 k-points) to 5.7 min (95 atoms, 18 k-points, spin-polarised) on 4 vCPUs, summing to 6.4 min.", "r²SCAN single point, 19 runs: from 50 s (96 atoms, 18 k-points, spin-polarised) to 22 min (96 atoms, 180 k-points) on 16 vCPUs, summing to 91 min.", "r²SCAN relaxation in a fixed cell, 22 runs (18 k-points): from 37 s (96 atoms, 4 steps) to 17 min (96 atoms, 10 steps) on 16 vCPUs, summing to 62 min.", "Together these used 41 vCPU-hours.", "Its runs, timed or not, include those on the perfect crystal, but not any shared ones behind its elements' energies and its competing phases."]}}